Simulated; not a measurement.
{"formula": "Ba4SeS3", "space_group": "P2/m", "property": "spin–orbit splittings at the band edges", "method": {"name": "r²SCAN with spin–orbit coupling", "program": "dft", "known_error": "In our tests on 11 semiconductors with no atom heavier than tellurium, r²SCAN's split-off energies were typically 5% under the measured ones (in Carrier and Wei, arXiv:cond-mat/0403409), while its gaps are usually too narrow, and its spin splittings have had only one test against measurement (Sakano et al., arXiv:1205.3005)."}, "notes": ["The bands, and so the gap, were made self-consistent with spin–orbit coupling, with no atom moved.", "The crystal has an inversion, which with time reversal keeps every level twofold, so no band's spins are split.", "Coordinates of k are in the reciprocal axes of the conventional cell.", "The remaining notes are on the crystal's structure and ground state.", "The gap in r²SCAN+rVV10 is typically 20 to 30% too narrow, by our tests."], "caution": "The crystal's structure or ground state is in some doubt; see the notes after the results.", "structure": {"cell": {"a": 7.65, "b": 4.412, "c": 7.815, "beta": 90.03}, "sites": [["Ba", "2m", 0.3375, 0, 0.2501], ["Ba", "2n", 0.1704, 0.5, 0.7427], ["Se", "1a", 0, 0, 0], ["S", "1c", 0, 0, 0.5], ["S", "1e", 0.5, 0.5, 0], ["S", "1h", 0.5, 0.5, 0.5]], "relaxed_in": "r²SCAN+rVV10", "starting_structure": "a calculated one from the Open Quantum Materials Database"}, "values": {"r²SCAN_gap_without_the_coupling_eV": 2.17, "r²SCAN_gap_with_the_coupling_eV": 2.15, "valence_top_at": "Γ", "conduction_bottom_at": "zone-boundary point k = (0.5, 0.5, 0)", "valence_spin_splitting_meV": 0, "valence_spin_splitting_coefficient_α_eV_Å": 0, "conduction_spin_splitting_meV": 0, "conduction_spin_splitting_coefficient_α_eV_Å": 0}, "ground_state": {"method": "r²SCAN+rVV10", "program": "dft", "energy_above_hull_meV_per_atom": 71, "magnetic_order": "none"}, "notes_on_the_results": {"notes": ["Without the coupling, neither edge is a threefold level that lies clear of the other bands, so no split-off energy is given.", "The remaining notes are on the crystal's structure and ground state.", "Another structure of this formula, one from Alexandria in space group Cmmm, lies 66 meV per atom below the crystal."]}, "run_times": {"this_property": ["r²SCAN single point, 2 runs (8 atoms): 8 s (45 k-points) and 13 s (168 k-points) on 4 vCPUs (AMD EPYC).", "r²SCAN single point with band energies, 2 runs (8 atoms, 45 k-points): 9 s (bands at 10 k-points) and 14 s (bands at 64 k-points) on 4 vCPUs (AMD EPYC).", "r²SCAN+SOC single point with band energies (8 atoms, 45 k-points, with a search for the band edges over many further k-points): 8 s on 16 vCPUs (AMD EPYC).", "Together these used 5.1 vCPU-minutes."]}}